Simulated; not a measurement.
{"material": "amorphous Hf₀.₆Mg₀.₄O₁.₆ on Si", "family": "amorphous insulators on silicon, germanium and other cubic channels", "design": {"channel": "Si", "host": "Hf", "guest": "Mg", "share": 0.4, "nitrogen": 0}, "what": "one cell of amorphous Hf₀.₆Mg₀.₄O₁.₆", "formula": "Hf24Mg16O64", "method": "Quenched from the melt with the learned potential PET-MAD, which also gave the vibrations, and relaxed with its cell in r²SCAN (our DFT code). The gap with vibrations is from one snapshot, so its difference from the gap at rest is noisy. A gap is at Γ. It passes over one filled level for every 20 anions, and up to as many empty ones that are spread over fewer than ten atoms. The optical permittivity is from r²SCAN in VASP.", "check_against_measurements": {"summary": "This method failed its check, against internal photoemission from one group on 12 channels and photoemission from seven groups on silicon. Between channels, a change in the insulator's conduction edge over the channel's valence edge was 0.68 eV off (root mean square), where 0.5 was allowed and predicting no change gives 0.70. A change of insulator was 0.69 eV off for electrons, against 0.64, and 0.87 for holes, against 0.92. Without silica, both were about twice as far off as predicting no change. Against internal photoemission, the conduction edges of insulators other than silica lay 0.5 eV too low on silicon, on average, and 0.5 eV too high on germanium. Barriers for holes were 0.7 eV too high on average, and Al₂O₃'s and HfO₂'s on silicon 0.9 to 2.3 eV too high. Nine of the alloy channels weren't compared, SiGe among them. The channel's gap, which the barrier for electrons subtracts, is unchecked, as are the density, the permittivity and the bonds.", "properties": {}}, "caveats": ["By our own rule, a cell is partly crystallised if its cations' strongest Bragg peak is over half a perfect crystal's. Glassy ones have 0.15 to 0.4 of it, and some lie between.", "The hybrid's gaps of these glasses can miss those of real films by about 2 eV either way. Silica's is 9.9 eV against a measured 8.9 (Afanas'ev and Stesmans, 2000)."], "quench_ps": 14.4, "partly_crystallised": false, "density_g_cm3": 7.555, "optical_permittivity_zz": 3.835, "gap_ev": {"r2scan": 4.725, "hse06": 5.747, "dielectric_dependent_pbe0": 6.591, "dielectric_dependent_pbe0_with_vibrations": 6.413}, "cations": {"Hf": {"anions_around": 6.375, "median_bond_angstrom": 2.108}, "Mg": {"anions_around": 5.375, "median_bond_angstrom": 2.086}}, "largest_force_left_ev_angstrom": 0.048, "structure_from_learned_potential": {"lattice_angstrom": [[10.794, 0.0, 0.0], [0.0, 10.794, 0.0], [0.0, 0.0, 10.794]], "sites_fractional": [["Hf", 0.9606, 0.6779, 0.3187], ["Hf", 0.4163, 0.6403, 0.2945], ["O", 0.4441, 0.5179, 0.6374], ["Mg", 0.2296, 0.8726, 0.326], ["O", 0.3098, 0.0406, 0.0763], ["O", 0.8608, 0.3241, 0.6262], ["O", 0.1145, 0.8139, 0.9558], ["Mg", 0.716, 0.7953, 0.1733], ["O", 0.3782, 0.4621, 0.3672], ["Mg", 0.4567, 0.43, 0.7981], ["Hf", 0.4903, 0.0901, 0.4226], ["O", 0.2831, 0.3091, 0.1764], ["Mg", 0.7011, 0.6389, 0.8598], ["Mg", 0.7029, 0.2853, 0.5075], ["Hf", 0.3879, 0.3719, 0.531], ["Hf", 0.3517, 0.2139, 0.0314], ["O", 0.07, 0.2765, 0.3566], ["O", 0.2946, 0.6115, 0.9265], ["O", 0.0739, 0.7859, 0.2136], ["O", 0.5317, 0.7274, 0.1398], ["O", 0.406, 0.9697, 0.3038], ["Hf", 0.6475, 0.3226, 0.9932], ["Hf", 0.1925, 0.2154, 0.7695], ["O", 0.3804, 0.8575, 0.9331], ["Mg", 0.2072, 0.4029, 0.3265], ["O", 0.7586, 0.8394, 0.5608], ["O", 0.8547, 0.8465, 0.2991], ["Mg", 0.207, 0.9713, 0.9346], ["Mg", 0.6301, 0.8913, 0.6851], ["O", 0.7564, 0.1548, 0.028], ["O", 0.3447, 0.1187, 0.848], ["O", 0.7254, 0.8169, 0.84], ["O", 0.7387, 0.5879, 0.6843], ["O", 0.819, 0.6168, 0.195], ["Hf", 0.9765, 0.9573, 0.1763], ["O", 0.8837, 0.6004, 0.8966], ["Hf", 0.0043, 0.3926, 0.506], ["Mg", 0.1751, 0.6203, 0.5227], ["O", 0.2038, 0.4324, 0.5274], ["O", 0.9693, 0.8044, 0.7258], ["O", 0.0891, 0.2256, 0.5935], ["O", 0.321, 0.2039, 0.4329], ["Mg", 0.9395, 0.7783, 0.9037], ["Hf", 0.1046, 0.892, 0.6352], ["O", 0.765, 0.1145, 0.5574], ["O", 0.6427, 0.9952, 0.3591], ["O", 0.8234, 0.3603, 0.9147], ["Hf", 0.1865, 0.6915, 0.07], ["O", 0.4519, 0.3907, 0.9784], ["O", 0.9872, 0.018, 0.5347], ["O", 0.3444, 0.3043, 0.7068], ["O", 0.5737, 0.6709, 0.393], ["O", 0.6691, 0.5163, 0.9975], ["Hf", 0.7279, 0.9749, 0.9367], ["O", 0.0572, 0.5586, 0.0868], ["Hf", 0.9329, 0.1995, 0.9638], ["Hf", 0.4362, 0.9094, 0.1215], ["O", 0.3056, 0.7192, 0.4244], ["O", 0.2435, 0.7644, 0.6712], ["O", 0.7615, 0.3721, 0.1672], ["Hf", 0.479, 0.5658, 0.0375], ["O", 0.0377, 0.0626, 0.0341], ["O", 0.8599, 0.0679, 0.8263], ["Hf", 0.8808, 0.6932, 0.6045], ["O", 0.8426, 0.3691, 0.3926], ["O", 0.4822, 0.0006, 0.591], ["O", 0.8201, 0.617, 0.4369], ["O", 0.0109, 0.2578, 0.8064], ["O", 0.5172, 0.6142, 0.8552], ["Hf", 0.3746, 0.7289, 0.8067], ["Mg", 0.1592, 0.4047, 0.0692], ["Hf", 0.8748, 0.4928, 0.0518], ["Mg", 0.3755, 0.8461, 0.5472], ["O", 0.5841, 0.2277, 0.3353], ["O", 0.5995, 0.0235, 0.811], ["O", 0.8625, 0.0887, 0.2647], ["O", 0.5259, 0.2364, 0.5669], ["O", 0.2087, 0.2977, 0.935], ["O", 0.0323, 0.7541, 0.4909], ["O", 0.3164, 0.5563, 0.1499], ["O", 0.6205, 0.953, 0.098], ["O", 0.0662, 0.5308, 0.366], ["Hf", 0.4924, 0.1479, 0.731], ["Hf", 0.7137, 0.4938, 0.3159], ["Hf", 0.591, 0.61, 0.5673], ["Mg", 0.4636, 0.3377, 0.2464], ["O", 0.2303, 0.9579, 0.504], ["O", 0.55, 0.496, 0.2107], ["O", 0.5282, 0.2113, 0.1017], ["O", 0.9885, 0.3296, 0.0933], ["O", 0.5018, 0.761, 0.655], ["O", 0.9922, 0.5375, 0.6306], ["Hf", 0.916, 0.1476, 0.6661], ["Hf", 0.8043, 0.9733, 0.4355], ["O", 0.1365, 0.029, 0.7603], ["O", 0.5864, 0.2874, 0.8161], ["Hf", 0.1501, 0.1225, 0.4346], ["Mg", 0.9115, 0.2708, 0.2541], ["Mg", 0.6704, 0.1149, 0.2018], ["Mg", 0.8788, 0.4524, 0.7613], ["O", 0.309, 0.7852, 0.1848], ["O", 0.1159, 0.0154, 0.29], ["O", 0.8541, 0.8709, 0.0477], ["O", 0.6185, 0.4467, 0.476]]}, "structure_after_r2scan": {"lattice_angstrom": [[10.612, -0.028, -0.085], [-0.028, 10.768, -0.108], [-0.085, -0.108, 10.958]], "sites_fractional": [["Hf", 0.9628, 0.6787, 0.3208], ["Hf", 0.4155, 0.6378, 0.2921], ["O", 0.4463, 0.5204, 0.6376], ["Mg", 0.2335, 0.8742, 0.327], ["O", 0.3071, 0.0407, 0.0712], ["O", 0.8596, 0.3237, 0.624], ["O", 0.1095, 0.8148, 0.9566], ["Mg", 0.7161, 0.7954, 0.1719], ["O", 0.3766, 0.4626, 0.3656], ["Mg", 0.4614, 0.4296, 0.7957], ["Hf", 0.4924, 0.0888, 0.4234], ["O", 0.2833, 0.3072, 0.1757], ["Mg", 0.7018, 0.6371, 0.8582], ["Mg", 0.7038, 0.2857, 0.5049], ["Hf", 0.3945, 0.3741, 0.5282], ["Hf", 0.351, 0.2136, 0.0302], ["O", 0.0678, 0.2732, 0.3596], ["O", 0.292, 0.6129, 0.9262], ["O", 0.0729, 0.7855, 0.2144], ["O", 0.5327, 0.7268, 0.1393], ["O", 0.4022, 0.9762, 0.2992], ["Hf", 0.6475, 0.3226, 0.9952], ["Hf", 0.1938, 0.2198, 0.7691], ["O", 0.3822, 0.8553, 0.9346], ["Mg", 0.205, 0.3966, 0.3278], ["O", 0.7557, 0.8339, 0.5604], ["O", 0.8551, 0.8464, 0.3011], ["Mg", 0.192, 0.9756, 0.9365], ["Mg", 0.6338, 0.8911, 0.6881], ["O", 0.7605, 0.1558, 0.0285], ["O", 0.3474, 0.1242, 0.8464], ["O", 0.7311, 0.8169, 0.8401], ["O", 0.7388, 0.5881, 0.6831], ["O", 0.8181, 0.6157, 0.1989], ["Hf", 0.9744, 0.9596, 0.1782], ["O", 0.8847, 0.5978, 0.8975], ["Hf", 0.004, 0.3909, 0.5071], ["Mg", 0.1795, 0.6196, 0.5212], ["O", 0.2058, 0.4315, 0.5258], ["O", 0.9713, 0.8041, 0.7252], ["O", 0.0888, 0.2249, 0.594], ["O", 0.3221, 0.2055, 0.4304], ["Mg", 0.9327, 0.7795, 0.8999], ["Hf", 0.1038, 0.8931, 0.6339], ["O", 0.7604, 0.1112, 0.559], ["O", 0.6416, 0.991, 0.3568], ["O", 0.8242, 0.3599, 0.9174], ["Hf", 0.1837, 0.6952, 0.0688], ["O", 0.4507, 0.3886, 0.9742], ["O", 0.9841, 0.0155, 0.5353], ["O", 0.3461, 0.3049, 0.7016], ["O", 0.5764, 0.6676, 0.3897], ["O", 0.6692, 0.5177, 0.9992], ["Hf", 0.7277, 0.9777, 0.9385], ["O", 0.0561, 0.5615, 0.0868], ["Hf", 0.9378, 0.2031, 0.9625], ["Hf", 0.4337, 0.9105, 0.12], ["O", 0.3089, 0.7205, 0.4235], ["O", 0.2445, 0.7661, 0.6709], ["O", 0.7612, 0.3725, 0.1662], ["Hf", 0.4771, 0.5658, 0.0358], ["O", 0.0361, 0.0621, 0.036], ["O", 0.8593, 0.0701, 0.8263], ["Hf", 0.8837, 0.6886, 0.6052], ["O", 0.84, 0.3679, 0.3919], ["O", 0.4864, 0.9996, 0.5892], ["O", 0.8211, 0.6149, 0.4382], ["O", 0.0083, 0.2653, 0.8039], ["O", 0.5165, 0.6118, 0.8561], ["Hf", 0.374, 0.7275, 0.8081], ["Mg", 0.1665, 0.4118, 0.0716], ["Hf", 0.8744, 0.4949, 0.0535], ["Mg", 0.3763, 0.8457, 0.5523], ["O", 0.5852, 0.2264, 0.3371], ["O", 0.5967, 0.0219, 0.8138], ["O", 0.8611, 0.0893, 0.2631], ["O", 0.5288, 0.2362, 0.5677], ["O", 0.2044, 0.2976, 0.9365], ["O", 0.0338, 0.7539, 0.4925], ["O", 0.3116, 0.5545, 0.1454], ["O", 0.619, 0.956, 0.0969], ["O", 0.0661, 0.5294, 0.3655], ["Hf", 0.4947, 0.1483, 0.7289], ["Hf", 0.7115, 0.4937, 0.3161], ["Hf", 0.5923, 0.6137, 0.5643], ["Mg", 0.463, 0.3344, 0.2475], ["O", 0.2322, 0.9593, 0.5068], ["O", 0.5467, 0.4933, 0.2081], ["O", 0.5294, 0.2127, 0.1025], ["O", 0.9915, 0.3319, 0.0953], ["O", 0.5035, 0.7603, 0.6586], ["O", 0.9968, 0.5365, 0.632], ["Hf", 0.9146, 0.147, 0.6673], ["Hf", 0.8017, 0.9665, 0.4396], ["O", 0.1304, 0.0341, 0.7599], ["O", 0.5906, 0.2867, 0.8162], ["Hf", 0.1511, 0.1225, 0.4367], ["Mg", 0.9107, 0.2719, 0.2519], ["Mg", 0.6713, 0.1149, 0.2033], ["Mg", 0.8871, 0.447, 0.7651], ["O", 0.3094, 0.7848, 0.1854], ["O", 0.1165, 0.0149, 0.2929], ["O", 0.8513, 0.8695, 0.0501], ["O", 0.612, 0.4461, 0.4744]]}, "run_times": ["r²SCAN and HSE06 on the channel's crystal in our DFT code (8 atoms): 26 s on 16 vCPUs (Intel Xeon).", "melt, quench and vibrations of the glass with PET-MAD, 6 runs (104 atoms): 1,534 to 2,556 s each on 4 vCPUs (AMD EPYC).", "r²SCAN relaxation of the glass in our DFT code, 6 runs (104 atoms): 89 to 651 s each on 16 vCPUs (AMD EPYC, Intel Xeon).", "levels of the glass in our DFT code, once with HSE06 and twice with dielectric-dependent PBE0, 6 runs (104 atoms): 507 to 1,567 s each on 16 vCPUs (AMD EPYC, Intel Xeon).", "melt and quench of the insulator on the channel with PET-MAD, 10 runs (221 atoms): 489 to 1,217 s each on 16 vCPUs (AMD EPYC, Intel Xeon).", "r²SCAN relaxation of the stack in our DFT code, 10 runs (221 atoms): 156 to 453 s each on 16 vCPUs (AMD EPYC, Intel Xeon)."]}